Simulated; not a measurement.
{"formula": "LaBiS3", "space_group": "P2_1/c", "property": "refractive index and optical absorption", "method": {"name": "r²SCAN+rVV10 by independent particles, moved to HSE06's gap, without excitons, local fields, phonons or spin–orbit coupling", "program": "dft", "known_error": "In our tests on 54 crystals with direct gaps over 1.2 eV, it missed the refractive index measured below the gap by 3% on average, while Abbe numbers were about a quarter too high, and absorption near the edge was often only half the measured."}, "notes": ["If p, d or f levels of Bi form a band edge, spin–orbit coupling mixes them, which can brighten a weak or forbidden transition, though not one that parity forbids, and can shrink the spread between polarisations. r²SCAN+rVV10 misplaces the f levels of La, so the transitions from or to them are unreliable.", "The onsets share the error of HSE06's gap. In our tests on 56 compounds of Tl, Pb or Bi, HSE06 without spin–orbit coupling missed the measured gap by 0.5 eV on average, and was usually too wide.", "Coordinates of k are in the reciprocal axes of the conventional cell.", "The remaining notes are on the crystal's structure and ground state.", "Without spin–orbit coupling, the gap in r²SCAN+rVV10 of a compound of Pb, Bi or Po can be far wider than the real one, as it is in PbTe and Bi₂Te₃.", "With spin–orbit coupling a gap in r²SCAN+rVV10 is usually too narrow, so it needn't be nearer the real one than the gap without."], "caution": "Some of these results are doubtful; see the notes after them.", "values": {"refractive_index_at_long_wavelengths": 2.93, "electronic_permittivity": 8.57, "refractive_index_at_589_nm": 3.29, "refractive_index_at_589_nm_by_polarisation": {"at 20° from c": 3.09, "at 26° from a": 3.39, "along b": 3.39}, "birefringence_at_long_wavelengths": 0.193, "birefringence_at_589_nm": 0.301, "abbe_number": null, "onset_of_direct_absorption_at_1_per_μm_eV": 2.51, "onset_above_band_gap_eV": 0.22, "onset_of_direct_absorption_at_10_per_μm_eV": 2.81, "direct_absorption_at_589_nm_per_μm": 0, "efficiency_of_an_ideal_solar_cell_0.5_μm_thick_by_direct_absorption_percent": 11.9}, "structure": {"cell": {"a": 7.402, "b": 7.248, "c": 9.728, "beta": 95.81}, "sites": [["La", "4e", 0.0598, 0.238, 0.1546], ["Bi", "4e", 0.424, 0.7226, 0.5875], ["S", "4e", 0.1135, 0.6219, 0.1086], ["S", "4e", 0.2208, 0.0476, 0.9313], ["S", "4e", 0.3479, 0.5238, 0.8017]], "relaxed_in": "r²SCAN+rVV10", "starting_structure": "a calculated one from the Alexandria database"}, "ground_state": {"method": "r²SCAN+rVV10", "program": "dft", "energy_above_hull_meV_per_atom": 86, "magnetic_order": "none"}, "notes_on_the_results": {"notes": ["Every transition is moved up by 0.40 eV, which makes the least direct gap 2.31 eV, as in HSE06. That is also its band gap, to within 0.02 eV.", "The transition across r²SCAN+rVV10's least direct gap, at a point near k = (0.44, 0.33, 0.04), is weak: its Kane energy 2|p|²/m is 0.02 eV, as a mean over polarisations. The first transition at that point whose mean Kane energy is 1 eV or more lies 0.70 eV higher.", "Some polarisation reaches 1 per μm at 2.47 eV, and at 2.60 eV all of them do, a spread of 0.13 eV. The first polarisation lies along b and the last at 10° from c, 90° apart.", "Up to 9 eV, the mean ε₂, smoothed by 0.1 eV, has a peak of 17 at 4.0 eV.", "The mean index rises by 0.4641 from 656 to 486 nm, for an Abbe number of 4.9, which doesn't count, since the crystal absorbs at or near those wavelengths.", "Sunlight (AM1.5G) offers 9.1 mA/cm² above the band gap of 2.29 eV, of which a film 500 nm thick on a mirror, with no reflection at its front, absorbs 6.5. With only the radiative loss of a perfect absorber with that gap, a film's efficiency would be 11.9%.", "Spin–orbit coupling, which is left out, narrows the least direct gap by 0.34 eV, and may move the onsets by as much. The absorption at 589 nm could then be much stronger. A solar cell's efficiency could be far from this one.", "The remaining notes are on the crystal's structure and ground state.", "The crystal lies 86 meV per atom above another structure of this formula, one built by analogy with a form of LaTmS₃, in space group P2_1/m."]}, "run_times": {"this_property": ["HSE06 single point with band energies (20 atoms, 24 k-points, bands at 7 k-points): 34 s on 32 vCPUs (Intel Xeon).", "r²SCAN+rVV10 single point with independent-particle optics (20 atoms, 36 k-points, 18-point k-mesh for the optics, 230 bands, k·p interpolation between the k-points): 54 s on 16 vCPUs (Intel Xeon).", "r²SCAN+rVV10 single point with independent-particle optics (20 atoms, 36 k-points, 1 k-point for the optics, 84 empty bands): 20 s on 16 vCPUs (Intel Xeon).", "Together these used 38 vCPU-minutes."]}}